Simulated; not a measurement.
{"formula": "Cd2Re2O7", "space_group": "Fd-3m", "property": "sound speeds, the Debye temperature, and rough estimates of the thermal conductivity", "method": {"name": "Christoffel's equation for sound, starting from the crystal as relaxed in optB86b-vdW", "program": "VASP 6.6.1 for the ground state", "in_general": "The elastic constants, from strained cells in the ground state's own method, give the speeds and the Debye temperature. Cahill's model gives the conductivity of a glass, and Slack's formula a rough one for the crystal, with no scattering calculated and the anharmonicity guessed from Poisson's ratio. In our test on 51 measured crystals, with r²SCAN's elastic constants, Slack's was typically off by a factor of 2.6, either way. The ground state's own program gives the stresses. Our own scripts fit the elastic constants to them, and apply the published formulas.", "caveats": ["The ground state's runs didn't search the filling of the open d or f shell, so a state of lower energy, perhaps with a gap, may have been missed."]}, "values": {"longitudinal_sound_speed_of_a_polycrystal_in_km/s": null, "shear_sound_speed_of_a_polycrystal_in_km/s": null, "Debye_mean_of_the_sound_speeds_in_km/s": null, "highest_sound_speed_in_any_direction_in_km/s": null, "lowest_sound_speed_in_any_direction_in_km/s": null, "acoustic_impedance_of_a_polycrystal_in_MRayl": null, "Debye_temperature_from_the_elastic_constants_in_K": null, "least_lattice_thermal_conductivity_at_300_K_by_Cahill's_model_in_W/(m_K)": null, "lattice_thermal_conductivity_at_300_K_by_Slack's_formula_in_W/(m_K)": null}, "structure": {"origin_choice": 2, "cell": {"a": 10.28}, "sites": [["Cd", "16c", 0, 0, 0], ["Re", "16d", 0.5, 0.5, 0.5], ["O", "8a", 0.125, 0.125, 0.125], ["O", "48f", 0.4349, 0.125, 0.125]], "relaxed_in": "optB86b-vdW", "starting_structure": "a measured one from the Crystallography Open Database"}, "notes_on_the_results": {"notes": ["Sound, from the elastic constants by VASP's optB86b-vdW: not settled. This state's structure is not its own minimum, so it has no elastic constants."]}}